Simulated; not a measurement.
{"title": "Selective deposition: binding and first reactions of OctSH [1-octanethiol] on amorphous Al₂O₃ with 7.2 OH per nm²", "notation": "A star marks what is bound to the surface.", "series": [{"series": "Selective deposition: OctSH [1-octanethiol] on each surface", "what_changes": "the surface"}, {"series": "Selective deposition: each inhibitor on amorphous Al₂O₃ with 7.2 OH per nm²", "what_changes": "the inhibitor"}], "method": {"slab": "The slab was cut from a glass that the learned potential PET-MAD-S 1.6 quenched from the melt, and that r²SCAN+rVV10 relaxed to zero stress. Its lower part is held, and carries three split water molecules. That potential placed the water, and annealed the slab, and r²SCAN+rVV10 then chose among several forms. The cell holds 2 copies of that patch, and the counts and areas in its description are for one. For this record DFT relaxed all but the 104 held atoms of the slab's 222 (Al₇₂H₂₈O₁₂₂), in a periodic cell of 14.95 by 14.84 Å at 92° (2.22 nm²) that is 35 Å high.", "dft": "Plane-wave PAW DFT, with a cutoff of 540 eV (around which the plane waves fade out), the Γ point alone, Gaussian smearing of 0.01 eV and a dipole correction. Each gas is one molecule in a box, at the same cutoff. Structures were converged on r²SCAN+rVV10's own forces, to 0.03 eV/Å unless a doubt says otherwise, by our optimiser, in which a learned potential only chooses the next point. Each energy is then a single point with a search for lower electronic states, magnetic ones included. The values in HSE06-D3(BJ), optB88-vdW, rev-vdW-DF2 and ωB97M-V are such single points on r²SCAN+rVV10's structures, and not those methods' own minima or saddles.", "search_for_poses": "Poses of the whole molecule were proposed by the learned potential PET-MAD-S 1.6.0 and another learned potential, from 240 starts and by brief heating. DFT relaxed 6 of the lowest. The bound state is the lowest that stayed whole, of those and of the reactions' own starts, and a lower one may exist.", "search_for_reactions": "The sorts of reaction were chosen by rule, from the molecule's groups and the face's sites. Each was searched with the potential PET-MAD (PET-MAD-S 1.6, learned from r²SCAN without spin), with D3(BJ) added, from many docked starts at a few sites of each kind and from the lowest poses, by climbing from half-made bonds and by driving them. A second search with a learned potential proposed further paths. DFT followed the likeliest paths of the likeliest sorts, going by their tops and by how firmly their products are held. A product is its own path's, and a lower one may lie at another site. A saddle has a negative curvature in DFT, and was followed down on both sides. No barrier was searched for between the gas, the bound state and a path's own start. A lower path, or another reaction altogether, may exist.", "warnings": "The optimiser's points go through the program's interface for dynamics, which can warn of a trajectory's energy whenever the search jumps to an unrelated structure. A real change of electronic state at a given structure shows against its single point, and is then listed as a doubt.", "states": "All of these are r²SCAN+rVV10's, unless a key names another method. An atom's number is its place in the cell, and a bonded neighbour is any atom within about 1.3 times the sum of the covalent radii, which at a saddle can be a mere contact. Energies count from the surface before the step, with any arriving gas far away. An imaginary wavenumber is from DFT's curvature along a direction that the optimiser's model gave, so its size is a lower limit. A slab's gap and edges are those of the whole thin slab at its k-points, surface states and underside included, so they aren't the material's own. Where a molecule has no bound empty level, its LUMO is a state of its box. The dipole is the whole cell's, and is positive where its positive end is on top. Lists of vibrations hold the other atoms still, and so can give a smaller imaginary one. Positions are those of the molecule and the atoms that hold it, with the vacuum along +z."}, "known_errors": ["This method's transition states missed our check against measurements: r²SCAN+rVV10 put 18 of 19, mostly of small molecules on silicon and metals, lower against the gas than experiments do, and was off by 0.38 eV on average (76% of their mean size, or 3.7 decades in a rate at 250 °C), and rev-vdW-DF2 by 0.30 eV (59%). A second check judged r²SCAN+rVV10's mean errors by pass marks that we fixed beforehand. Its measurements are mostly of small molecules, and its desorptions mostly of weakly bound ones, near 200 K. The 55 free-energy barriers to desorption from metals were 22% off, mostly too high, which passes, but is no better than guessing one value for all (rev-vdW-DF2 was 30% off, mostly too low, and misses). Without Au and Ag r²SCAN+rVV10's error is 32%, which would miss. The 31 on bare oxides and graphite were 18% off, which passes (rev-vdW-DF2 was 29% off, and misses). The 20 prefactors of desorption were 1.5 decades off, mostly too high, which only just passes, but is no better than guessing one value for all. The 16 free-energy barriers to a first reaction on metals were 26% off, mostly too low, which misses (rev-vdW-DF2 was 26% off, mostly too low, and misses). The 14 free-energy barriers to a layer's decomposition on metals were 51% off, mostly too high, which misses, and is no better than guessing one value for all (rev-vdW-DF2 was 50% off, and misses). The worst was four times too high, in a perfect layer that left its fragments no free site, and 3 more layers gave no value. The 10 chances that a precursor reacts at a collision were 4.2 decades off, too high in 8, which misses, and is no better than guessing one value for all (rev-vdW-DF2 was 4.0 decades off, too high in 8, and misses). About half of those references are our estimates from the dose that saturates a face, whereas the calculation is for its best site. The 12 chances that H₂ or CH₄ reacts at a collision with a metal were 1.6 decades off, too high in 12, which passes (rev-vdW-DF2 was 1.0 decades off, too high in 10, and passes). The 43 full layers' densities were 27% off, which misses. On metals the outcome was right for 42 of 43 molecules that react on heating, and 18 of 27 that leave whole, which misses. Another 5 of its slowest cases hadn't ended. No rate was checked for a precursor of Mo, Ru or Hf, on a native oxide, or for any precursor on a layer.", "In r²SCAN+rVV10, 39 bound states moved by 0.02 eV on average (1% of the binding), and by 0.2 eV at most. The tops of 34 fastest reactions moved by 0.11 eV (11% of the barrier): four were lower by 0.1 to 0.5 eV, and three were higher, the worst by 0.8 and 1.2 eV. Once a slower reaction's top fell by 0.5 eV, which made it the fastest. Both searches share their potentials and their rules for sites, so they can miss the same path.", "Outside the rates, energies are electronic ones, extrapolated to no smearing, with no zero-point, thermal or entropy terms and no spin–orbit coupling. They hold for this slab and coverage, and the slab's size wasn't varied for this case.", "The face is one ideal slab, without steps, defects or impurities other than any that its description names, and it carries one such molecule in each cell.", "These are calculated steps on ideal slabs, and no forecast of whether or where a film grows, even where the methods agree. A rule that we built on such steps called 22 of 50 published cases of selective deposition rightly (44%), where always saying “no selectivity” gets 25.", "The Al₂O₃ slab isn't in its lowest form. The values here count from the slab as it was prepared, unless they say otherwise."], "doubts": ["This is one patch of 1.1 nm² of one glass, whose sites differ from each other and from other patches'."], "binding": {"value": {"quantity": "adsorption energy, which is negative where it binds. With its sign turned it's the barrier to desorption, if none lies in the way of adsorption", "eV": {"r²SCAN+rVV10": -1.32, "HSE06-D3(BJ)": -1.41, "optB88-vdW": -1.5, "rev-vdW-DF2": -1.17, "ωB97M-V": -1.38}, "agreement": "The slab's 5 methods with dispersion agree on the sign, and span 0.33 eV, or 25% of r²SCAN+rVV10's value."}, "relaxed_poses_above_the_lowest_in_r²SCAN+rVV10_eV": "0.00, 0.10, 0.20, 0.20, 0.21, 0.25. These are the relaxations' own energies, before any search for a lower magnetic state.", "held_by": "1 bond between its S and the face's Al", "shortest_distances_Å": {"its S to the face's Al": 2.56}, "states": {"the surface alone": {"bonded_neighbours_Å": {"O161": "Al123 1.79, Al129 1.80, Al177 1.85", "Al177": "O179 1.82, O161 1.85, O141 1.85, O111 1.88, O155 1.93"}, "bader_charges_e": {"O161": -1.72, "Al177": 2.59}, "gap_eV": {"r²SCAN+rVV10": 4.59, "HSE06-D3(BJ)": 5.68}, "band_edges_from_the_vacuum_eV": {"r²SCAN+rVV10": {"highest_filled": -6.72, "lowest_empty": -2.13}, "HSE06-D3(BJ)": {"highest_filled": -7.6, "lowest_empty": -1.92}}, "dipole_e_Å": -0.48}, "the free molecule": {"bonded_neighbours_Å": {"S231": "H249 1.34, C230 1.82"}, "bader_charges_e": {"S231": 0.0}, "homo_lumo_gap_eV": {"r²SCAN+rVV10": 5.35, "HSE06-D3(BJ)": 5.73}}, "the bound molecule": {"bonded_neighbours_Å": {"O161": "Al123 1.77, Al129 1.79, Al177 1.88", "Al177": "O179 1.83, O141 1.87, O161 1.88, O155 1.95, O111 2.05, S231 2.56", "S231": "H249 1.34, C230 1.83, Al177 2.56"}, "bader_charges_e": {"O161": -1.72, "Al177": 2.58, "S231": -0.1, "sum over the atoms from the gas": 0.03}, "gap_eV": {"r²SCAN+rVV10": 4.6, "HSE06-D3(BJ)": 5.65}, "dipole_e_Å": -0.09}}, "vibrations": {"method": "r²SCAN+rVV10, harmonic, with imaginary wavenumbers written as negative", "moving_atoms": "C8H18S", "zero_point_energy_less_the_reactants_eV": 0.06, "wavenumbers_per_cm": [3103, 3099, 3079, 3076, 3056, 3044, 3037, 3032, 3022, 3019, 3010, 3008, 2999, 2984, 2976, 2972, 2957, 2666, 1516, 1501, 1492, 1488, 1487, 1480, 1477, 1468, 1463, 1396, 1388, 1383, 1377, 1345, 1338, 1335, 1324, 1315, 1300, 1282, 1261, 1242, 1223, 1205, 1142, 1118, 1074, 1071, 1068, 1047, 1019, 1016, 999, 951, 903, 887, 839, 786, 748, 740, 722, 707, 494, 483, 447, 375, 288, 245, 230, 208, 197, 189, 167, 146, 136, 119, 86, 83, 76, 70, 47, 37, 22]}, "positions_Å": "O111 5.01 11.96 13.54; Al123 4.94 15.60 13.77; Al129 7.57 14.28 14.32; O141 5.40 11.12 15.95; O155 7.36 12.62 14.84; O161 5.92 14.65 14.90; Al177 5.48 12.87 15.31; O179 3.68 13.18 15.39; C223 14.93 8.63 18.06; C224 13.58 8.75 18.76; C225 12.76 9.93 18.23; C226 11.43 10.12 18.95; C227 10.57 11.20 18.30; C228 9.20 11.39 18.95; C229 8.35 12.39 18.16; C230 6.93 12.47 18.67; S231 5.88 13.63 17.73; H232 15.48 7.76 18.42; H233 15.55 9.51 18.24; H234 14.80 8.54 16.98; H235 13.01 7.83 18.62; H236 13.72 8.86 19.84; H237 12.60 9.80 17.15; H238 13.35 10.85 18.32; H239 11.61 10.36 20.00; H240 10.87 9.17 18.97; H241 10.40 10.94 17.25; H242 11.11 12.15 18.29; H243 8.68 10.43 18.99; H244 9.32 11.73 19.98; H245 8.82 13.38 18.21; H246 8.35 12.11 17.11; H247 6.88 12.77 19.72; H248 6.42 11.51 18.57; H249 6.81 14.58 17.54"}, "reactions": [{"sort": "condensation of its S–H with the face's O–H group", "equation": "OH* + OctSH → C₈H₁₇S* + H₂O", "reacting_bonds": {"where_the_path's_search_began": "in place of an OH bonded to one Al", "bonds_to_form": ["H249–O211", "Al149–S231"], "bonds_to_break": ["S231–H249"], "bonds_free_to_break_or_stay": ["Al149–O211"]}, "outcome": "One saddle was found on the path. Another proposed path has a saddle 0.16 eV lower in r²SCAN+rVV10, but was passed over, as its product was poorer or its other stages higher or not found. The product has a lower form, which a learned potential found and DFT relaxed, and the way to it wasn't calculated.", "values": [{"quantity": "barrier, from the bound molecule to the highest saddle", "eV": {"r²SCAN+rVV10": 1.11, "HSE06-D3(BJ)": 1.14, "optB88-vdW": 1.18, "rev-vdW-DF2": 1.08, "ωB97M-V": 1.26}, "agreement": "The slab's 5 methods with dispersion span 0.18 eV, or 16% of r²SCAN+rVV10's value."}, {"quantity": "energy of the highest saddle, from the reactants apart", "eV": {"r²SCAN+rVV10": -0.21, "HSE06-D3(BJ)": -0.28, "optB88-vdW": -0.32, "rev-vdW-DF2": -0.08, "ωB97M-V": -0.12}, "agreement": "The slab's 5 methods with dispersion agree on the sign, and span 0.24 eV, or 114% of r²SCAN+rVV10's value."}, {"quantity": "reaction energy with all the products on the surface, from the reactants apart", "eV": {"r²SCAN+rVV10": -0.48, "HSE06-D3(BJ)": -0.59, "optB88-vdW": -0.57, "rev-vdW-DF2": -0.32, "ωB97M-V": -0.53}, "agreement": "The slab's 5 methods with dispersion agree on the sign, and span 0.27 eV, or 56% of r²SCAN+rVV10's value."}, {"quantity": "reaction energy with the by-product in the gas, from the reactants apart", "eV": {"r²SCAN+rVV10": -0.03, "HSE06-D3(BJ)": -0.27, "optB88-vdW": -0.16, "rev-vdW-DF2": 0.03, "ωB97M-V": -0.12}, "agreement": "The slab's 5 methods with dispersion lie on both sides of zero, and span 0.30 eV."}, {"quantity": "the same, with the product in its settled form", "eV": {"r²SCAN+rVV10": -0.17, "HSE06-D3(BJ)": -0.4, "optB88-vdW": -0.32, "rev-vdW-DF2": -0.12, "ωB97M-V": -0.26}, "agreement": "The slab's 5 methods with dispersion agree on the sign, and span 0.28 eV, or 165% of r²SCAN+rVV10's value."}, {"quantity": "desorption energy of the by-product, which includes the surface's relaxation afterwards, with no barrier searched for", "eV": {"r²SCAN+rVV10": 0.45, "HSE06-D3(BJ)": 0.32, "optB88-vdW": 0.41, "rev-vdW-DF2": 0.35, "ωB97M-V": 0.41}, "agreement": "The slab's 5 methods with dispersion agree on the sign, and span 0.13 eV, or 29% of r²SCAN+rVV10's value."}], "states": [{"state": "the path's start", "is": "a minimum", "energy_eV": -0.86, "lengths_Å": {"H249–O211": 1.93, "Al149–S231": 3.81, "S231–H249": 1.36, "Al149–O211": 1.74}, "bonded_neighbours_Å": {"Al149": "O211 1.74, O179 1.79, O153 1.86, O199 1.88, O158 2.12", "O211": "H214 0.96, Al149 1.74", "S231": "H249 1.36, C230 1.83", "H249": "S231 1.36"}, "bader_charges_e": {"Al149": 2.59, "O211": -1.42, "S231": -0.16, "H249": 0.1, "sum over the atoms from the gas": 0.0}, "gap_eV": {"r²SCAN+rVV10": 3.58, "HSE06-D3(BJ)": 4.38}, "dipole_e_Å": -0.57}, {"state": "the saddle", "is": "a saddle", "energy_eV": -0.21, "lengths_Å": {"H249–O211": 1.16, "Al149–S231": 2.77, "S231–H249": 1.7, "Al149–O211": 1.85}, "angles_deg": {"S231–H249–O211": 148, "Al149–O211–H249": 90, "H249–S231–Al149": 52, "O211–Al149–S231": 70}, "imaginary_wavenumber_per_cm": 489, "bonded_neighbours_Å": {"Al149": "O179 1.76, O199 1.85, O211 1.85, O153 1.89, S231 2.77", "O211": "H214 0.97, H249 1.16, Al149 1.85", "S231": "H249 1.70, C230 1.83, Al149 2.77", "H249": "O211 1.16, S231 1.70"}, "bader_charges_e": {"Al149": 2.58, "O211": -1.34, "S231": -0.62, "H249": 0.49}, "gap_eV": {"r²SCAN+rVV10": 3.27, "HSE06-D3(BJ)": 4.02}, "dipole_e_Å": -0.54}, {"state": "the path's end", "is": "a minimum", "energy_eV": -0.48, "lengths_Å": {"H249–O211": 0.97, "Al149–S231": 2.34, "S231–H249": 2.42, "Al149–O211": 2.02}, "bonded_neighbours_Å": {"Al149": "O179 1.78, O153 1.91, O199 1.91, O211 2.02, S231 2.34", "O211": "H249 0.97, H214 0.99, Al149 2.02", "S231": "C230 1.84, Al149 2.34", "H249": "O211 0.97"}, "bader_charges_e": {"Al149": 2.55, "O211": -1.33, "S231": -0.8, "H249": 0.62}, "gap_eV": {"r²SCAN+rVV10": 3.31, "HSE06-D3(BJ)": 4.07}, "dipole_e_Å": -0.43, "other_bonds_since_the_reactants": "Al149–O158 parted"}, {"state": "the surface after the step", "is": "a minimum", "lengths_Å": {"Al149–S231": 2.22}, "bonded_neighbours_Å": {"Al149": "O179 1.78, O153 1.85, O199 1.90, O158 2.16, S231 2.22", "S231": "C230 1.85, Al149 2.22"}, "bader_charges_e": {"Al149": 2.54, "S231": -0.83}, "gap_eV": {"r²SCAN+rVV10": 3.13, "HSE06-D3(BJ)": 3.88}, "band_edges_from_the_vacuum_eV": {"r²SCAN+rVV10": {"highest_filled": -5.28, "lowest_empty": -2.15}, "HSE06-D3(BJ)": {"highest_filled": -5.81, "lowest_empty": -1.93}}, "dipole_e_Å": -0.5}, {"state": "the leaving gas", "is": "a molecule of H₂O", "lengths_Å": {"H249–O211": 0.96}, "bonded_neighbours_Å": {"O211": "H249 0.96, H214 0.96", "H249": "O211 0.96"}, "bader_charges_e": {"O211": -1.14, "H249": 0.57}, "homo_lumo_gap_eV": {"r²SCAN+rVV10": 7.22, "HSE06-D3(BJ)": 7.97}}, {"state": "the settled product", "bonded_neighbours_Å": {"Al149": "O179 1.78, O153 1.86, O199 1.90, O158 2.18, S231 2.21", "S231": "C230 1.85, Al149 2.21"}, "bader_charges_e": {"Al149": 2.54, "S231": -0.85}, "gap_eV": {"r²SCAN+rVV10": 3.1, "HSE06-D3(BJ)": 3.83}, "dipole_e_Å": -0.52}], "vibrations_at_its_top": {"method": "r²SCAN+rVV10, harmonic, with imaginary wavenumbers written as negative", "moving_atoms": "C8H19AlOS", "zero_point_energy_less_the_reactants_eV": -0.0, "wavenumbers_per_cm": [3726, 3077, 3067, 3061, 3049, 3045, 3037, 3030, 3021, 3018, 3000, 2998, 2995, 2982, 2981, 2980, 2973, 2968, 1596, 1520, 1503, 1494, 1490, 1486, 1474, 1471, 1466, 1458, 1389, 1385, 1384, 1376, 1339, 1337, 1331, 1318, 1313, 1300, 1283, 1259, 1238, 1208, 1173, 1145, 1114, 1111, 1089, 1075, 1054, 1046, 1021, 1000, 941, 930, 899, 835, 806, 781, 775, 748, 746, 729, 667, 545, 535, 498, 444, 440, 369, 345, 332, 315, 271, 268, 259, 197, 179, 168, 162, 139, 134, 107, 96, 85, 73, 63, 47, 40, 27, -472]}, "positions_Å": {"the saddle": "Al149 2.26 14.02 16.03; O153 0.93 14.81 14.96; O179 3.65 13.17 15.35; O199 2.46 15.80 16.48; O211 1.16 12.87 16.98; H214 1.01 11.96 16.69; C223 -1.23 6.44 17.97; C224 -0.67 7.85 18.08; C225 0.67 7.88 18.82; C226 1.32 9.25 18.82; C227 2.53 9.33 19.75; C228 3.14 10.73 19.87; C229 3.93 11.16 18.65; C230 4.44 12.59 18.73; S231 3.11 13.86 18.67; H232 -2.21 6.42 17.49; H233 -1.36 5.98 18.96; H234 -0.53 5.79 17.42; H235 -0.55 8.28 17.08; H236 -1.38 8.49 18.61; H237 1.34 7.14 18.36; H238 0.52 7.55 19.85; H239 0.59 10.00 19.14; H240 1.60 9.52 17.80; H241 3.30 8.62 19.42; H242 2.22 8.99 20.74; H243 2.34 11.45 20.06; H244 3.80 10.76 20.74; H245 4.80 10.49 18.53; H246 3.35 11.04 17.73; H247 5.15 12.79 17.92; H248 4.97 12.75 19.67; H249 1.86 12.99 17.91", "the surface after the step": "Al149 2.18 13.97 15.84; O153 0.83 14.87 14.96; O158 1.40 12.59 14.36; O179 3.69 13.17 15.33; O199 2.65 15.77 16.20; C223 -1.42 6.14 17.97; C224 -1.06 7.59 18.23; C225 0.33 7.73 18.84; C226 0.77 9.17 19.00; C227 2.03 9.34 19.84; C228 2.47 10.80 19.92; C229 3.24 11.26 18.70; C230 3.13 12.76 18.48; S231 1.47 13.23 17.80; H232 -2.42 6.02 17.54; H233 -1.41 5.55 18.89; H234 -0.67 5.68 17.32; H235 -1.11 8.16 17.30; H236 -1.79 8.04 18.91; H237 1.05 7.19 18.21; H238 0.35 7.22 19.81; H239 -0.04 9.74 19.48; H240 0.90 9.63 18.02; H241 2.84 8.73 19.43; H242 1.83 8.94 20.85; H243 1.57 11.42 20.04; H244 3.08 10.97 20.82; H245 4.30 11.00 18.81; H246 2.89 10.76 17.79; H247 3.91 13.11 17.79; H248 3.25 13.30 19.42"}}, {"sort": "scission of its S–H bond", "equation": "OctSH → C₈H₁₇S* + H*, by S–H scission", "reacting_bonds": {"where_the_path's_search_began": "with the molecule's H brought to an O atom bonded to three Al, and its S to an Al atom bonded to five O, across the bond between those", "bonds_to_form": ["H249–O161", "S231–Al177"], "bonds_to_break": ["S231–H249"], "bonds_free_to_break_or_stay": ["O161–Al177"]}, "outcome": "One saddle was found on the path.", "values": [{"quantity": "barrier, from the bound molecule to the highest saddle", "eV": {"r²SCAN+rVV10": 0.68, "HSE06-D3(BJ)": 0.66, "optB88-vdW": 0.7, "rev-vdW-DF2": 0.64, "ωB97M-V": 0.84}, "agreement": "The slab's 5 methods with dispersion span 0.20 eV, or 29% of r²SCAN+rVV10's value."}, {"quantity": "energy of the highest saddle, from the reactants apart", "eV": {"r²SCAN+rVV10": -0.63, "HSE06-D3(BJ)": -0.75, "optB88-vdW": -0.8, "rev-vdW-DF2": -0.53, "ωB97M-V": -0.54}, "agreement": "The slab's 5 methods with dispersion agree on the sign, and span 0.27 eV, or 43% of r²SCAN+rVV10's value."}, {"quantity": "reaction energy with all the products on the surface, from the reactants apart", "eV": {"r²SCAN+rVV10": -0.71, "HSE06-D3(BJ)": -0.87, "optB88-vdW": -0.89, "rev-vdW-DF2": -0.6, "ωB97M-V": -0.74}, "agreement": "The slab's 5 methods with dispersion agree on the sign, and span 0.29 eV, or 41% of r²SCAN+rVV10's value."}], "states": [{"state": "the saddle", "is": "a saddle", "energy_eV": -0.63, "lengths_Å": {"S231–Al177": 2.39, "S231–H249": 1.66, "O161–Al177": 2.2}, "angles_deg": {"S231–H249–O161": 149, "Al177–O161–H249": 74, "H249–S231–Al177": 63, "O161–Al177–S231": 74}, "imaginary_wavenumber_per_cm": 686, "bonded_neighbours_Å": {"O161": "H249 1.20, Al123 1.80, Al129 1.81, Al177 2.20", "Al177": "O141 1.82, O179 1.82, O155 1.93, O111 2.11, O161 2.20, S231 2.39", "S231": "H249 1.66, C230 1.84, Al177 2.39", "H249": "O161 1.20, S231 1.66"}, "bader_charges_e": {"O161": -1.6, "Al177": 2.57, "S231": -0.65, "H249": 0.47, "sum over the atoms from the gas": -0.1}, "gap_eV": {"r²SCAN+rVV10": 4.27, "HSE06-D3(BJ)": 5.05}, "dipole_e_Å": -0.47}, {"state": "the path's end", "is": "a minimum", "energy_eV": -0.71, "lengths_Å": {"H249–O161": 1.01, "S231–Al177": 2.29, "S231–H249": 2.05, "O161–Al177": 2.48}, "bonded_neighbours_Å": {"O161": "H249 1.01, Al129 1.81, Al123 1.81", "Al177": "O141 1.79, O179 1.81, O155 1.92, O111 2.30, S231 2.29", "S231": "C230 1.84, Al177 2.29", "H249": "O161 1.01"}, "bader_charges_e": {"O161": -1.57, "Al177": 2.55, "S231": -0.79, "H249": 0.6, "sum over the atoms from the gas": -0.12}, "gap_eV": {"r²SCAN+rVV10": 3.78, "HSE06-D3(BJ)": 4.52}, "dipole_e_Å": -0.53, "other_bonds_since_the_reactants": "O111–Al177 parted"}]}], "rates": {"about": "Rates are by transition-state theory, from each named method's energies on r²SCAN+rVV10's structures, with a value for each temperature. The spread is the range of the methods' logarithms. rev-vdW-DF2 and optB88-vdW are close kin, so their agreement shows little. Gases are ideal, with their translation, rigid rotation, symmetry number and spin. Calculated vibrations are r²SCAN+rVV10's harmonic ones, of the whole molecule and of the surface's light atoms that it engages. A small imaginary one counts as real, and any under 50 cm⁻¹ is raised to that. Estimated vibrations come from a rule of ours, which turns a gas's rigid motions into soft vibrations and is fitted to calculated ones, so their prefactors are only typical ones. On 919 calculated states, most of them outside that fit, it misses the free energy's thermal part by 12% on average (about 13-fold in a rate at 280 °C), and by far more with bulky ligands, so it's shifted to match a like calculated state where there is one. Every site is taken to cover 0.2 nm², to match the calculated one, to ignore its neighbours and to trap each molecule that strikes it while it's empty. Desorption follows from that by detailed balance. “At once” marks a constant over kT/h, about 10¹³ s⁻¹, where this theory fails and no spread is given. A reaction's rate is how fast an unreacted site is converted for good, if that were its only reaction. A product can fall back until its by-product leaves, or until a further step uses it up, which is assumed to take a second. Only the time that a site spends unreacted is counted, so a rate can exceed that step's. The rate includes the wait for a molecule, so it can't exceed the collisions, and methods that all reach that limit may still differ on the barrier. Tunnelling, other conformers and a weakly bound molecule's free gliding are left out, so the spread isn't the whole error. These are single steps on an ideal face, and not rates of growth.", "celsius": [150, 250, 350, 450], "gas_pressure_Pa": 10, "log10_collisions_with_a_site_per_second": [4.3, 4.3, 4.2, 4.2], "the_whole_molecule": {"vibrations": "calculated", "entropy_of_adsorption_J_per_mol_K_at_250_C_and_1_bar": -218, "desorption": {"log10_prefactor_per_second_at_250_C": 19.5, "arrhenius_activation_energy_eV_at_250_C": {"r²SCAN+rVV10": 1.2, "rev-vdW-DF2": 1.05, "optB88-vdW": 1.38, "HSE06-D3(BJ)": 1.29, "ωB97M-V": 1.26}, "log10_rate_constant_per_second": {"r²SCAN+rVV10": [5.2, 7.9, 9.8, 11.1], "rev-vdW-DF2": [6.9, 9.4, 11.0, 12.1], "optB88-vdW": [3.1, 6.2, 8.3, 9.8], "HSE06-D3(BJ)": [4.0, 7.0, 9.0, 10.4], "ωB97M-V": [4.4, 7.3, 9.2, 10.6], "spread": [3.8, 3.2, 2.7, 2.3]}}, "log10_share_of_sites_taken_if_it_did_not_react": {"r²SCAN+rVV10": [-0.9, -3.6, -5.5, -6.9], "rev-vdW-DF2": [-2.6, -5.1, -6.7, -7.9], "optB88-vdW": [0.0, -1.9, -4.1, -5.6], "HSE06-D3(BJ)": [-0.2, -2.7, -4.7, -6.2], "ωB97M-V": [-0.3, -3.0, -5.0, -6.4], "spread": [2.6, 3.2, 2.6, 2.3]}}, "reactions": [{"equation": "OH* + OctSH → C₈H₁₇S* + H₂O", "vibrations": "calculated", "over_its_transition_state_from_the_bound_molecule": {"log10_prefactor_per_second_at_250_C": 12.1, "arrhenius_activation_energy_eV_at_250_C": {"r²SCAN+rVV10": 1.03, "rev-vdW-DF2": 1.01, "optB88-vdW": 1.1, "HSE06-D3(BJ)": 1.06, "ωB97M-V": 1.18}, "log10_rate_constant_per_second": {"r²SCAN+rVV10": [-0.2, 2.1, 3.7, 4.9], "rev-vdW-DF2": [0.1, 2.4, 3.9, 5.1], "optB88-vdW": [-1.0, 3.2, 4.4], "HSE06-D3(BJ)": [-0.5, 1.9, 3.5, 4.7], "ωB97M-V": [0.7, 2.6, 3.9]}}, "log10_reverse_rate_constant_per_second": {"r²SCAN+rVV10": [11.4, 11.8, 12.0, 12.2], "rev-vdW-DF2": [11.9, 12.1, 12.3, 12.4], "optB88-vdW": [11.7, 11.9, 12.1, 12.3], "HSE06-D3(BJ)": [11.0, 11.4, 11.7, 11.9], "ωB97M-V": [9.9, 10.5, 10.9, 11.3], "spread": [1.6, 1.4, 1.1]}, "desorption_of_its_by_product": {"log10_rate_constant_per_second": {"r²SCAN+rVV10": [12.4, "at once", "at once", "at once"], "rev-vdW-DF2": ["at once", "at once", "at once", "at once"], "optB88-vdW": [12.9, "at once", "at once", "at once"], "HSE06-D3(BJ)": ["at once", "at once", "at once", "at once"], "ωB97M-V": [12.9, "at once", "at once", "at once"]}}, "log10_chance_that_a_colliding_molecule_reacts_before_it_leaves": {"rev-vdW-DF2": [-6.9, -7.0, -7.0, -7.0], "optB88-vdW": [-4.1, -4.7, -5.1], "HSE06-D3(BJ)": [-4.5, -5.1, -5.5, -5.7], "ωB97M-V": [-6.4, -6.6, -6.7, -6.7]}, "log10_rate_per_site_per_second_if_it_were_the_only_reaction": {"rev-vdW-DF2": [-2.5, -2.7, -2.8, -2.8], "optB88-vdW": [-1.0, -0.4, -0.9], "HSE06-D3(BJ)": [-0.7, -0.8], "ωB97M-V": [-2.3, -2.3, -2.4, -2.5]}}, {"equation": "OctSH → C₈H₁₇S* + H*, by S–H scission", "note": "By r²SCAN+rVV10 at 150 °C its product mostly falls back, so its rate rests on the assumed further step, and would be higher if that is quicker.", "vibrations": "calculated and estimated", "over_its_transition_state_from_the_bound_molecule": {"log10_prefactor_per_second_at_250_C": 12.1, "log10_rate_constant_per_second": {"r²SCAN+rVV10": [4.9, 6.3, 7.2, 7.9], "rev-vdW-DF2": [6.7, 7.5, 8.2], "optB88-vdW": [4.7, 6.1, 7.1, 7.8], "HSE06-D3(BJ)": [5.1, 6.4, 7.3, 8.0], "ωB97M-V": [3.0, 4.7, 5.9, 6.8]}}, "log10_rate_per_site_per_second_if_it_were_the_only_reaction": {"r²SCAN+rVV10": [-8.3, -9.8, -10.9, -11.6], "rev-vdW-DF2": [-9.6, -10.9, -11.8, -12.4], "optB88-vdW": [-7.5, -8.2, -9.5, -10.4], "HSE06-D3(BJ)": [-6.8, -8.3, -9.6, -10.5], "ωB97M-V": [-8.3, -9.6, -10.7, -11.5], "spread": [2.8, 2.7, 2.3]}}]}, "run_times": ["placing of the adsorbate's starts, by geometry alone: 14 s on 4 vCPUs (Intel Xeon).", "relaxations with a learned potential, and not DFT, 2 runs (249 atoms): 2 to 74 s each on one shared H100.", "anneals by molecular dynamics, and relaxations with a learned potential, and not DFT, 3 runs (246 to 249 atoms): 49 to 57 s each on one shared H100.", "search for poses with the learned potential PET-MAD-S 1.6.0 and D3 (249 atoms): 3,508 s on 16 vCPUs (AMD EPYC).", "r²SCAN+rVV10 relaxation, with the learned potential PET-MAD choosing the steps, 12 runs (222 to 249 atoms): 76 to 541 s each on 16 vCPUs (AMD EPYC, Intel Xeon).", "r²SCAN+rVV10 single point, with a search for lower electronic states, 13 runs (222 to 249 atoms): 118 to 510 s each on 16 vCPUs (AMD EPYC, Intel Xeon).", "r²SCAN+rVV10 relaxation of a molecule in the DFT code, with the learned potential PET-MAD choosing the steps, 2 runs (3 to 27 atoms): 16 to 30 s each on 8 vCPUs (AMD EPYC).", "r²SCAN+rVV10 single point of a molecule in the DFT code, with a search for lower electronic states, 2 runs (3 to 27 atoms): 29 to 35 s each on 8 vCPUs (AMD EPYC, Intel Xeon).", "search for the step's paths with the learned potential PET-MAD and D3(BJ), 2 runs (249 atoms): 8,448 to 9,388 s each on 32 vCPUs (AMD EPYC, Intel Xeon).", "first guesses at the step's saddles with the learned potential PET-MAD and D3(BJ), 2 runs (249 atoms): 901 to 1,548 s each on 16 vCPUs (AMD EPYC).", "searches for saddles and their ends with a learned potential, and not DFT, 6 runs (249 atoms): 41 to 430 s each on one shared H100.", "turning groups about their bonds, with no energies, 2 runs: 5 to 7 s each on 4 vCPUs (AMD EPYC, Intel Xeon).", "checks of the proposed structures with the learned potential PET-MAD and D3(BJ), 2 runs (249 atoms): 531 to 614 s each on 8 vCPUs (Intel Xeon).", "r²SCAN+rVV10 search for saddles and their ends in the DFT code, with the learned potential PET-MAD choosing the steps, 2 runs (249 atoms): 1,952 to 3,685 s each on 32 vCPUs (Intel Xeon).", "rev-vdW-DF2 single point of a molecule in the DFT code, with a search for lower electronic states, 2 runs (3 to 27 atoms): 29 to 31 s each on 8 vCPUs (AMD EPYC, Intel Xeon).", "optB88-vdW single point of a molecule in the DFT code, with a search for lower electronic states, 2 runs (3 to 27 atoms): 18 to 34 s each on 8 vCPUs (AMD EPYC).", "HSE06-D3(BJ) single point of a molecule in the DFT code, with a search for lower electronic states (27 atoms): 13 s on one H200.", "ωB97M-V single point of a molecule in the DFT code, with a search for lower electronic states (27 atoms): 15 s on one H200.", "rev-vdW-DF2 single point, with a search for lower electronic states, 3 runs (222 to 249 atoms): 102 to 118 s each on 16 vCPUs (AMD EPYC).", "optB88-vdW single point, with a search for lower electronic states, 3 runs (222 to 249 atoms): 93 to 209 s each on 16 vCPUs (AMD EPYC, Intel Xeon).", "HSE06-D3(BJ) single point, with a search for lower electronic states (222 atoms): 18 s on one H200.", "ωB97M-V single point, with a search for lower electronic states (222 atoms): 64 s on one H200.", "rev-vdW-DF2 single points on 3 structures in the DFT code, with a search for lower electronic states (249 atoms): 744 s on 16 vCPUs (Intel Xeon).", "optB88-vdW single points on 3 structures in the DFT code, with a search for lower electronic states (249 atoms): 324 s on 16 vCPUs (AMD EPYC).", "HSE06-D3(BJ) single points on 3 structures in the DFT code, with a search for lower electronic states (249 atoms): 5,954 s on 16 vCPUs (Intel Xeon).", "a run of the DFT code that needed more memory, 4 runs (246 to 249 atoms): 336 to 1,480 s each on 16 vCPUs (AMD EPYC, Intel Xeon).", "ωB97M-V single points on 3 structures in the DFT code, with a search for lower electronic states (249 atoms): 4,625 s on 32 vCPUs (AMD EPYC).", "HSE06-D3(BJ) single point, with a search for lower electronic states, 2 runs (246 to 249 atoms): 562 to 939 s each on 16 vCPUs (AMD EPYC, Intel Xeon).", "ωB97M-V single point, with a search for lower electronic states, 2 runs (246 to 249 atoms): 2,282 to 5,061 s each on 32 vCPUs (Intel Xeon).", "HSE06-D3(BJ) single point of a molecule in the DFT code, with a search for lower electronic states (3 atoms): 19 s on 8 vCPUs (AMD EPYC).", "ωB97M-V single point of a molecule in the DFT code, with a search for lower electronic states (3 atoms): 87 s on 8 vCPUs (Intel Xeon).", "rev-vdW-DF2 single points on 4 structures in the DFT code, with a search for lower electronic states (249 atoms): 1,025 s on 16 vCPUs (Intel Xeon).", "optB88-vdW single points on 4 structures in the DFT code, with a search for lower electronic states (249 atoms): 427 s on 16 vCPUs (AMD EPYC).", "HSE06-D3(BJ) single points on 4 structures in the DFT code, with a search for lower electronic states (249 atoms): 2,767 s on 16 vCPUs (Intel Xeon).", "ωB97M-V single points on 4 structures in the DFT code, with a search for lower electronic states (249 atoms): 9,160 s on 32 vCPUs (Intel Xeon).", "r²SCAN+rVV10 force constants by finite differences in the DFT code, 19 runs (222 to 249 atoms): 240 to 4,134 s each on 16 vCPUs (AMD EPYC, Intel Xeon).", "r²SCAN+rVV10 force constants by finite differences in the DFT code, 2 runs (3 to 27 atoms): 37 to 1,593 s each on 8 vCPUs (AMD EPYC)."]}